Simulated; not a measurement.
{"formula": "RbK2TeF", "space_group": "P4/mmm", "property": "relaxed structure and formation energy", "method": {"name": "r²SCAN+rVV10", "program": "dft"}, "notes": ["A learned potential took the relaxation's first steps, and DFT finished it. No distortion of lower symmetry was looked for, except any that an order of spins or orbitals brings, so the crystal may be unstable against one.", "The values with spin–orbit coupling rest on a further run, with no atom moved. All the others leave it out.", "The hull is built from a list of measured and predicted phases of these elements, in the same method. Most of those were relaxed by a learned potential and then loosely by DFT, which in a few left the potential's cell as it was.", "The formation energy is relative to bcc Rb, bcc K, trigonal Te and F₂ molecules.", "Our list of phases has no other structure of this formula, so none was compared.", "The gap in r²SCAN+rVV10 is typically 20 to 30% too narrow, by our tests.", "With spin–orbit coupling a gap in r²SCAN+rVV10 is usually too narrow, so it needn't be nearer the real one than the gap without."], "values": {"formation_energy_eV_per_atom": -1.948, "energy_above_hull_meV_per_atom": 10, "cohesive_energy_eV_per_atom": 3.16, "band_gap_eV": 2.91, "gap_is_direct": true, "least_direct_gap_eV": 2.91, "density_g_per_cm3": 3.44, "volume_Å3_per_atom": 29.93, "magnetic_order": "none", "formation_energy_with_spin_orbit_eV_per_atom": -1.945, "band_gap_with_spin_orbit_eV": 2.69, "least_direct_gap_with_spin_orbit_eV": 2.69, "dimensions_of_bonding": 3, "is_polar": false, "nearest_neighbours_Å": {"K–F": 2.64, "Rb–F": 2.69, "Rb–Te": 3.73}, "neighbours": {"Rb": "2 F at 2.69 Å (180° apart) and 4 Te at 3.73 Å [RbF₂Te₄ octahedron]", "K": "2 F at 2.64 Å (180° apart), 4 K at 3.73 Å, 4 Rb at 3.77 Å and 4 Te at 3.77 Å [KF₂Te₄ octahedron]", "Te": "4 Rb at 3.73 Å and 8 K at 3.77 Å", "F": "4 K at 2.64 Å and 2 Rb at 2.69 Å"}, "lowest_mixture_of_other_formulas": [{"formula": "K3TeF", "space_group": "Pm-3m", "share_of_atoms": 0.667, "formation_energy_eV_per_atom": -1.967, "structure_is_from": "OQMD"}, {"formula": "Rb3TeF", "space_group": "Pm-3m", "share_of_atoms": 0.333, "formation_energy_eV_per_atom": -1.942, "structure_is_from": "Alexandria"}], "energy_above_that_mixture_meV_per_atom": 10}, "structure": {"cell": {"a": 5.275, "c": 5.377}, "sites": [["Rb", "1a", 0, 0, 0], ["K", "2e", 0, 0.5, 0.5], ["Te", "1c", 0.5, 0.5, 0], ["F", "1b", 0, 0, 0.5]], "relaxed_in": "r²SCAN+rVV10", "before_relaxation": {"source": "a calculated one from the Alexandria database", "space_group": "P4/mmm", "cell": {"a": 5.385, "c": 5.507}, "sites": [["Rb", "1a", 0, 0, 0], ["K", "2e", 0, 0.5, 0.5], ["Te", "1c", 0.5, 0.5, 0], ["F", "1b", 0, 0, 0.5]]}}, "notes_on_the_results": {"notes": ["No moments survive from a start with parallel spins.", "The band gap is direct, at Γ."], "on_the_method": {"known_error": "On compounds with a large volume per atom in our tests, it missed measured formation enthalpies by 0.06 eV per atom and volumes by 1.7% on average. Its competing phases and elements may have used any of our builds. Put on one zero, their energies agreed within 0.13 meV per atom in nine of ten, but about one magnetic run in fifty ended in another state."}}, "run_times": {"relaxation_and_ground_state": ["The learned potential PET-MAD, first guess at the structure, which DFT may not use (5 atoms): 10 s on 4 vCPUs (AMD EPYC).", "r²SCAN+rVV10 single point, 3 runs (5 atoms): from 6 s (36 k-points) to 10 s (54 k-points, spin-polarised) on 4 vCPUs (Intel Xeon), summing to 23 s.", "r²SCAN+rVV10 relaxation (5 atoms, 54 k-points, 4 steps): 13 s on 4 vCPUs (Intel Xeon).", "r²SCAN+rVV10 single point with band energies, 2 runs (5 atoms, 54 k-points): 7 s (bands at 3 k-points) and 15 s (bands at 58 k-points) on 4 vCPUs (Intel Xeon).", "r²SCAN+rVV10+SOC single point with band energies (5 atoms, 36 k-points, bands at 10 k-points): 11 s on 4 vCPUs (Intel Xeon).", "r²SCAN+rVV10+SOC single point with band energies (5 atoms, 36 k-points, with a search for the band edges over many further k-points): 5 s on 16 vCPUs (Intel Xeon).", "Together these used 6.6 vCPU-minutes."]}}